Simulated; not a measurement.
{"formula": "Ta4NbW5", "space_group": "P4/mmm", "property": "electric field gradients and quadrupole couplings", "method": {"name": "r²SCAN", "program": "dft", "known_error": "In our tests on 74 crystals, 83 quadrupole couplings of various elements lay typically 10% from the measured ones, and within 25% four times in five, though small ones can be far off."}, "notes": ["Spin–orbit coupling is left out, which can move the gradients at and beside Ta and W. In our tests it moved some heavy elements' by next to nothing, and Bi's in Bi₂Se₃ by over half."], "caution": "Some of these results are doubtful; see the notes after them.", "structure": {"cell": {"a": 3.224, "c": 16.174}, "sites": [["Ta", "2g", 0, 0, 0.2002], ["Ta", "2g", 0, 0, 0.4], ["Nb", "1a", 0, 0, 0], ["W", "1d", 0.5, 0.5, 0.5], ["W", "2h", 0.5, 0.5, 0.0998], ["W", "2h", 0.5, 0.5, 0.3]], "relaxed_in": "r²SCAN", "starting_structure": "a calculated one from the Alexandria database"}, "values": {"sites": null}, "ground_state": {"method": "r²SCAN", "program": "dft", "energy_above_hull_meV_per_atom": 16, "magnetic_order": "none"}, "notes_on_the_results": {"notes": ["The gradients are for atoms at rest. Vzz is the tensor's principal value of largest size, in 10²¹ V/m², and η its asymmetry. C_Q is the size of eQVzz/h, for ⁹³Nb, which has spin 9/2 and Q = −320 mb (Stone, IAEA, INDC(NDS)-0833, 2021). A site's number counts its element's sites in the structure's order. None is given as a value, since a gradient at Nb didn't settle.", "The gradient at Nb didn't settle, since its Vzz of about −0.16 changes by 0.28 on a coarser mesh of k-points.", "Vzz at other sites: Ta1 +0.12, Ta2 +0.40, W1 +0.15, W2 +0.03, W3 +0.90. Vzz at Ta and W1 is unsure, since it changes much with the k-points.", "At another element's site that isn't called unsure, a coarser mesh of k-points may change the gradient by up to a quarter, or by 0.04 × 10²¹ V/m² where it is small."]}, "run_times": {"this_property": ["r²SCAN single point with electric field gradients, 2 runs (10 atoms): 9 s (1,176 k-points) and 12 s (2,352 k-points) on 16 vCPUs (AMD EPYC)."]}}